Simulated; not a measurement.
{"formula": "Ag2SnTe2Se", "space_group": "Cmc2_1", "property": "surface energy and band edges", "of": {"face": "(1 1 0)", "termination": "AgTe, with Ag at 2.09 Å beneath it as cut"}, "method": {"name": "r²SCAN+rVV10 on a slab", "program": "dft"}, "notes": ["The cut parts a slightly buckled plane of atoms, and a face that ends in the whole plane can have very different values.", "The cut breaks 10.7 Ag–Te (2.76 to 2.79 Å) bonds per nm², for the two new faces together.", "The slab is bare and stoichiometric. A learned potential (PET-OMat) chose its cut and starting positions, from which r²SCAN+rVV10 relaxed it, with its middle held.", "The values leave out spin–orbit coupling.", "The remaining notes are on the crystal's structure and ground state.", "The ground state's two gaps alone don't show whether spin–orbit coupling has inverted the bands.", "r²SCAN+rVV10 puts Cu's and Ag's filled d levels too high, so such a compound's gap is typically 0.6 to 1.1 eV too narrow, and can close."], "caution": "Some of these results are doubtful; see the notes after them.", "values": {"surface_energy_J_per_m2": null, "ionisation_energy_eV": null, "electron_affinity_eV": null}, "structure": {"cell": {"a": 13.449, "b": 7.629, "c": 7.246}, "sites": [["Ag", "8b", 0.1559, 0.1683, 0], ["Sn", "4a", 0, 0.3402, 0.494], ["Te", "8b", 0.1681, 0.1746, 0.379], ["Se", "4a", 0, 0.3385, 0.8631]], "relaxed_in": "r²SCAN+rVV10", "starting_structure": "a calculated one from the Alexandria database", "slab": {"atoms": 36, "thickness_A": 19.9, "surface_cell": {"a": 7.25, "b": 7.73, "gamma": 90.0}}}, "ground_state": {"method": "r²SCAN+rVV10", "program": "dft", "energy_above_hull_meV_per_atom": 58, "magnetic_order": "none"}, "notes_on_the_results": {"notes": ["More than 3.5 Å below the face, neighbouring atoms move 0.6 Å against each other as the slab relaxes, so it may no longer be a piece of this crystal. So its figures are unreliable, and none is given as a value."], "on_the_method": {"known_error": "None applies, since it gives no value."}}, "run_times": {"this_property": ["The learned potential PET-OMat, first guess at the structure, which DFT may not use (12 atoms): 8 s on 4 vCPUs (AMD EPYC).", "The learned potential PET-OMat, screening and relaxations of candidate slabs, 4 runs (at most 128 atoms): from 44 s (1 face) to 6.0 min (12 faces) on 16 vCPUs, summing to 9.2 min.", "r²SCAN+rVV10 relaxation in a fixed cell (24 atoms, 12 k-points, cell with vacuum, 6 steps): 91 s on 4 vCPUs (AMD EPYC 9R45).", "r²SCAN+rVV10 relaxation in a fixed cell (36 atoms, 12 k-points, cell with vacuum, 4 steps): 5 s on one H100 GPU.", "r²SCAN+rVV10 single point, 8 runs: from 24 s (12 atoms, 80 k-points) to 4.5 min (12 atoms, 672 k-points) on 4 vCPUs, summing to 14 min.", "r²SCAN+rVV10 single point, 2 runs (cell with vacuum): 2.3 min (36 atoms, 64 k-points) and 4.6 min (60 atoms, 48 k-points) on 16 vCPUs (AMD EPYC).", "r²SCAN+rVV10 single point (60 atoms, 12 k-points, cell with vacuum): 6 s on one H100 GPU.", "r²SCAN+rVV10 single point with band energies, 2 runs: 38 s (12 atoms, 64 k-points, bands at 1 k-point) and 2.9 min (36 atoms, 16 k-points, bands at 16 k-points, cell with vacuum) on 4 vCPUs (Intel Xeon).", "HSE06 single point with band energies (12 atoms, 48 k-points, bands at 2 k-points): 45 s on 16 vCPUs (Intel Xeon).", "HSE06 single point (12 atoms, 48 k-points): 9.0 min on 16 vCPUs (AMD EPYC 7R43).", "HSE06 single point with band energies (12 atoms, 48 k-points, bands at 4 k-points): 3.1 min on 16 vCPUs (AMD EPYC).", "r²SCAN+rVV10 single point with band energies (12 atoms, 48 k-points, bands at 1 k-point): 23 s on 4 vCPUs (Intel Xeon).", "r²SCAN+rVV10 single point with band energies, 2 runs (36 atoms, 16 k-points, bands at 16 k-points, cell with vacuum): 76 to 90 s each on 16 vCPUs (Intel Xeon).", "r²SCAN+rVV10 single point, 2 runs: 36 s (24 atoms, 9 k-points, cell with vacuum) and 46 s (12 atoms, 96 k-points) on 4 vCPUs (Intel Xeon).", "r²SCAN+rVV10 single point, 7 runs (cell with vacuum): from 9 s (24 atoms, 9 k-points) to 6.0 min (60 atoms, 48 k-points) on 16 vCPUs (Intel Xeon), summing to 9.8 min.", "HSE06 single point, 2 runs (24 atoms, 9 k-points, cell with vacuum): 82 s to 2.8 min each on 16 vCPUs (Intel Xeon).", "r²SCAN+rVV10 relaxation in a fixed cell, 4 runs (12 k-points, cell with vacuum): from 49 s (24 atoms, 7 steps) to 1.7 min (36 atoms, 10 steps) on 16 vCPUs (Intel Xeon), summing to 5.1 min.", "Together these used 15 vCPU-hours and 11 s of an H100.", "These runs were for 6 cuts of its faces together."]}}